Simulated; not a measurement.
{"formula": "ZnGeAs2", "space_group": "P-4m2", "property": "electronic permittivity and Born charges", "method": {"name": "HSE06 perturbation theory, with the ions held, on the structure from r²SCAN", "program": "dft", "known_error": "In our tests of HSE06 on 19 crystals without moments, the electronic permittivity was typically 2% from the measured one, and at worst 35% too low."}, "notes": ["HSE06, or a U, can also open a gap in a crystal that is really a metal, and an insulator's response then doesn't apply to it.", "The structure's stability wasn't tested in HSE06."], "caution": "Some of these results are doubtful; see the notes after them.", "values": {"electronic_permittivity": null, "refractive_index": null, "principal_refractive_indices": null, "birefringence": null, "reflectance_below_the_gap": null, "electronic_polarisability_Å3_per_formula_unit": null, "electronic_permittivity_tensor": null, "born_charges_e": null}, "structure": {"cell": {"a": 3.98, "c": 5.685}, "sites": [["Zn", "1a", 0, 0, 0], ["Ge", "1c", 0.5, 0.5, 0.5], ["As", "2g", 0, 0.5, 0.2435]], "relaxed_in": "r²SCAN", "starting_structure": "a calculated one from the Materials Project"}, "ground_state": {"method": "r²SCAN", "program": "dft", "energy_above_hull_meV_per_atom": 27, "magnetic_order": "none"}, "notes_on_the_results": {"notes": ["The numbers that follow are only as calculated, and are too unsure to count as results. In HSE06 the least direct gap is under our limit of 0.3 eV, below which the response to a field may not be converged.", "Electronic permittivity ε∞, with the ions held: 14.06 in the plane of a and b and 14.15 along c, with a mean of 14.09. Well below the gap and above the vibrations, the mean gives a refractive index of 3.754, and the birefringence is 0.011, with the higher index for a field along c.", "Born charges in e, as means over directions: Zn +1.66 (principal values +1.53, +1.53 and +1.92), Ge +1.95, As −1.80 (principal values −1.94, −1.92 and −1.55).", "The crystal has no gap in r²SCAN, and a separate run found one of 0.20 eV in HSE06.", "Where the gap without exact exchange is narrow or closed, as it is here, HSE06's electronic permittivity can be far off.", "The remaining notes are on the crystal's structure and ground state.", "The crystal lies 27 meV per atom above another structure of this formula, a measured one (COD 2310650) in space group I-42d.", "The ground state's bands, in r²SCAN, touch or overlap only slightly, and that functional can close a real gap."]}, "run_times": {"this_property": ["HSE06 single point (4 atoms, 96 k-points): 12 s on 16 vCPUs (AMD EPYC).", "HSE06 DFPT permittivity and Born charges with their ground state (4 atoms, 96 k-points, 1,440-point non-uniform k-mesh for the field's response in a reduced basis, 3×3×3 k-mesh for the exact exchange in that response): 7.6 min on 16 vCPUs (AMD EPYC).", "Together these used 2.1 vCPU-hours."]}}